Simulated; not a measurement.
{"formula": "DyPo", "space_group": "Fm-3m", "property": "orbital make-up of the electronic states", "method": {"name": "r²SCAN+rVV10, with Löwdin's projections of the states", "program": "our DFT code", "known_error": "In our tests on 61 crystals, our DFT code and VASP agreed within 0.05 eV on a centre and 1 point on a share nine times in ten, but another choice of orbitals often changes a share by 10 to 60% of itself, and typically moves a centre by 0.1 eV, or by 0.3 for an early metal's d and 0.7 for a metal's p."}, "notes": ["Our DFT code projects the states on free atoms' orbitals, made orthogonal by Löwdin's method, and our own script averages over energy, so counts and shares are approximate.", "A shell's centre is the mean energy of the middle 80% of its filled states, over all its element's atoms, and its marks are the means around their 10% and 90% points. Its count includes its share of the bonds, so a formally empty shell has one too.", "Energies are from the Fermi level, and states are counted down to −17 eV. A shell may have gaps between its marks, so its centre is a mean and needn't be a level. Weight in a distant band can pull a mark far out, and the centre too.", "Densities of states are of both spins, and are converged to about 5%, except beside narrow peaks and in dips. Those at the Fermi level are averaged over about 0.1 eV, so beside a steep edge they take in its tail.", "The rest of the states lies in shells that aren't named, such as most elements' outer s, or in no orbital, as between the atoms. Most metals' empty p shells aren't projected on, so their neighbours' counts and shares take in part of that weight.", "The d shell of Dy is wide enough to take in part of the neighbours' states, so its weight in the filled states and at the Fermi level can be too high.", "These states are calculated without spin–orbit coupling, which would split Po 6p.", "The remaining notes are on the crystal's structure and ground state.", "A real form can lie above another if it is made at high pressure or temperature. DFT can also misrank two forms, as r²SCAN puts rutile above anatase, and hcp Co above bcc.", "Nearly all the compounds of Po from which the hull is built are copies of like elements' compounds, so a missing competing phase is likelier than usual.", "Dy is calculated as trivalent, with its 4f electrons held in the core, so their moment and levels are left out. Its PAW file is pslibrary's, regenerated with an added f projector that was set by agreement with VASP.", "The ground state's values with spin–orbit coupling are our DFT code's without it, plus the changes that VASP finds in r²SCAN, since our DFT code can't add it with our PAW files that hold 4f electrons in the core."], "values": {"filled_shells": {"Dy 5d": {"electrons_per_atom": 2.3, "centre_eV": -3.22, "lower_mark_eV": -9.3, "upper_mark_eV": -0.2}, "Po 6p": {"electrons_per_atom": 4.4, "centre_eV": -4.57, "lower_mark_eV": -5.9, "upper_mark_eV": -3.5}}, "states_at_the_fermi_level_per_eV_per_atom": 0.63, "mean_states_per_eV_per_atom_in_ranges_from_the_fermi_level": {"−1.5 to 0 eV": 0.32, "−0.3 to 0 eV": 0.57, "0 to 0.3 eV": 0.66, "0 to 1.5 eV": 1.07}, "shares_at_the_fermi_level_percent": {"Dy 5d": 82, "Po 6p": 6, "the rest": 12}, "states_at_the_fermi_level_per_eV_per_atom_of_its_element": {"Dy 5d": 1.04, "Po 6p": 0.08}}, "structure": {"cell": {"a": 6.268}, "sites": [["Dy", "4a", 0, 0, 0], ["Po", "4b", 0.5, 0.5, 0.5]], "relaxed_in": "r²SCAN+rVV10", "starting_structure": "a measured one from the Crystallography Open Database"}, "ground_state": {"method": "r²SCAN+rVV10", "program": "our DFT code", "energy_above_hull_meV_per_atom": 74, "magnetic_order_without_4f_moments": "none"}, "notes_on_the_results": {"notes": ["Within 1.5 eV of the Fermi level the density of states, per eV and atom and averaged over about 0.1 eV, is highest (1.91) at +1.45 eV. Within 1.5 eV of the Fermi level it is lowest (0.099) at the lower end of that range.", "The remaining notes are on the crystal's structure and ground state.", "The crystal lies 74 meV per atom above another structure of this formula, one built by analogy with a form of YTe, in space group P-6m2."]}, "run_times": {"this_property": ["Our DFT code, r²SCAN+rVV10 single point with density of states (2 atoms, 10×10×10 k-mesh, 18×18×18 k-mesh for the density of states): 9 s on 4 vCPUs (AMD EPYC)."]}}